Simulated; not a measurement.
{"formula": "Ba3Pd2In9", "space_group": "Immm", "property": "electric field gradients and quadrupole couplings", "method": {"name": "r²SCAN", "program": "our DFT code", "known_error": "In our tests on 74 crystals, 83 quadrupole couplings of various elements lay typically 10% from the measured ones, and within 25% four times in five, though small ones can be far off."}, "notes": ["The gradients are for atoms at rest. Vzz is the tensor's principal value of largest size. A coupling is the size of eQVzz/h, for the isotope's tabulated quadrupole moment Q (Stone, IAEA, INDC(NDS)-0833, 2021). A site's number counts its element's sites in the structure's order.", "Spin–orbit coupling is left out, which can move the gradients at and beside In. In our tests it moved some heavy elements' by next to nothing, and Bi's in Bi₂Se₃ by over half.", "The gradient at Pd is what is left of large parts that cancel. In our repeats of gradients over 0.3 × 10²¹ V/m² that passed our other checks, our DFT code's and VASP's sizes differed by over a quarter at 3 of 36 sites of Pd and 12 of 55 of Pt."], "caution": "Some of these results are doubtful; see the notes after them.", "values": {"sites": {"Ba1": {"Vzz_1e21_V_per_m2": -5.11, "asymmetry": 0.83, "isotope": "137Ba", "quadrupole_coupling_size_MHz": 29.2, "highest_NQR_line_MHz": 16.2}, "Ba2": {"Vzz_1e21_V_per_m2": -2.64, "asymmetry": 0.81, "isotope": "137Ba", "quadrupole_coupling_size_MHz": 15.1, "highest_NQR_line_MHz": 8.32}, "Pd": {"Vzz_1e21_V_per_m2": 3.61, "asymmetry": 0.41, "isotope": "105Pd", "quadrupole_coupling_size_MHz": 57.6, "highest_NQR_line_MHz": 16.8}, "In1": {"Vzz_1e21_V_per_m2": -7.57, "asymmetry": 0.83, "Vzz_axis": "along c", "isotope": "115In", "quadrupole_coupling_size_MHz": 141, "highest_NQR_line_MHz": 22.2}, "In2": {"Vzz_1e21_V_per_m2": 6.67, "asymmetry": 0.27, "Vzz_axis": "at 58° to its shortest bond (to Pd)", "isotope": "115In", "quadrupole_coupling_size_MHz": 124, "highest_NQR_line_MHz": 20.6}, "In3": {"Vzz_1e21_V_per_m2": 8.88, "asymmetry": 0.75, "Vzz_axis": "at 88° to its shortest bond (to Pd)", "isotope": "115In", "quadrupole_coupling_size_MHz": 166, "highest_NQR_line_MHz": 26.3}}}, "structure": {"cell": {"a": 4.88, "b": 11.347, "c": 13.944}, "sites": [["Ba", "2a", 0, 0, 0], ["Ba", "4i", 0, 0, 0.3136], ["Pd", "4h", 0, 0.2263, 0.5], ["In", "2d", 0.5, 0, 0.5], ["In", "8l", 0, 0.281, 0.1196], ["In", "8l", 0, 0.3587, 0.3337]], "relaxed_in": "r²SCAN", "starting_structure": "a calculated one from the Alexandria database"}, "ground_state": {"method": "r²SCAN", "program": "our DFT code", "energy_above_hull_meV_per_atom": 66, "magnetic_order": "none"}, "notes_on_the_results": {"notes": ["By Löwdin's projections, In1's p orbital along the axis of Vzz holds 0.70 electrons, and the two across it 0.66 each on average; In2's p orbital along the axis of Vzz holds 0.63 electrons, and the two across it 0.73 each on average; In3's p orbital along the axis of Vzz holds 0.61 electrons, and the two across it 0.71 each on average. These counts move charge from anions to cations, so they compare only between sites with like neighbours, and to about 0.03 electron. In our tests an imbalance of under 0.2 electron followed the gradient poorly.", "At Ba1, Ba2 and Pd, a coarser mesh of k-points may change the gradient by up to a quarter, or by 0.04 × 10²¹ V/m² where it is small.", "Where the asymmetry is near 1, Vzz's sign and axis say little."]}, "run_times": {"this_property": ["Our DFT code, r²SCAN single point with electric field gradients, 2 runs (14 atoms): 7 s (288 k-points) and 17 s (640 k-points) on 16 vCPUs (AMD EPYC).", "Our DFT code, r²SCAN single point (14 atoms, 288 k-points): 15 s on 16 vCPUs (AMD EPYC).", "Together these used 10 vCPU-minutes."]}}